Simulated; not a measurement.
{"formula": "InCrI6", "space_group": "C2", "property": "band gap", "method": {"name": "HSE06, without phonons or spin–orbit coupling, but for the values that name the coupling", "program": "dft", "known_error": "In our tests on 44 magnetic insulators of 3d metals, HSE06 missed the measured gap, mostly an edge of absorption, by 0.7 eV on average, and was usually too wide."}, "notes": ["Whether the gap is direct is judged in the zone of the magnetic cell, which is twice as large as the crystal's primitive cell and folds its bands.", "That is with the moments along c, and is only an estimate, since a magnet's band edges may be other states in the two methods.", "The remaining notes are on the crystal's structure and ground state.", "r²SCAN+U+rVV10 can choose the wrong magnetic order, or give one to a crystal that really has none."], "caution": "The crystal's structure or ground state is in some doubt; see the notes after the results.", "structure": {"cell": {"a": 7.109, "b": 12.294, "c": 7.148, "beta": 108.78}, "sites": [["In", "2a", 0, 0, 0], ["Cr", "2a", 0, 0.6666, 0], ["I", "4c", 0.2286, 0.8247, 0.2435], ["I", "4c", 0.2362, 0.6642, 0.7617], ["I", "4c", 0.2383, 0.5116, 0.2412]], "relaxed_in": "r²SCAN+U+rVV10 (U = 1 eV on Cr)", "starting_structure": "a calculated one from the Open Quantum Materials Database"}, "values": {"band_gap_eV": 2.08, "gap_type": "indirect", "least_direct_gap_eV": 2.14, "band_gap_with_spin_orbit_eV": 1.84, "sizes_of_the_largest_moments_within_atomic_spheres_μB": {"Cr": 3.18}}, "ground_state": {"method": "r²SCAN+U+rVV10", "program": "dft", "energy_above_hull_meV_per_atom": 7, "band_gap_eV": 1.38, "band_gap_with_spin_orbit_eV": 1.15, "magnetic_order": "antiferromagnetic", "kind_of_order_is_decided_in_this_method": false}, "notes_on_the_results": {"notes": ["The gap with spin–orbit coupling is HSE06's, less the 0.24 eV that the coupling takes from the gap in r²SCAN+U+rVV10 on this structure.", "The remaining notes are on the crystal's structure and ground state.", "The magnetic order is undecided, since the lowest states are too close to rank with confidence. The spins lie 7.1 Å or more apart and hardly couple, so they would be paramagnetic at all but the lowest temperatures.", "The gap depends on the order: in r²SCAN+U+rVV10 and on the same k-points, another state, with a net moment of 3.0 μB per formula unit, has a gap that is 0.16 eV narrower."]}, "run_times": {"this_property": ["HSE06 single point with band energies (16 atoms, 18 k-points, bands at 7 k-points, spin-polarised): 2.9 min on 32 vCPUs (Intel Xeon)."]}}